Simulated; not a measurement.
{"formula": "NiIrGa2", "space_group": "P4/mmm", "property": "Mössbauer parameters", "of": {"nucleus": "193Ir"}, "method": {"name": "r²SCAN", "program": "dft", "known_error": "These runs use's own PAW data, which differ from the ground state's."}, "notes": ["Spin–orbit coupling is left out, which can move the gradients at and beside Ir. In our tests it moved some heavy elements' by next to nothing, and Bi's in Bi₂Se₃ by over half."], "values": {"sites": {"Ir": {"isomer_shift_mm_per_s": -0.95, "quadrupole_splitting_mm_per_s": 0.6, "Vzz_1e21_V_per_m2": 3.88, "asymmetry": 0, "Vzz_axis": "along c"}}}, "structure": {"cell": {"a": 2.932, "c": 6.013}, "sites": [["Ni", "1a", 0, 0, 0], ["Ir", "1b", 0, 0, 0.5], ["Ga", "2h", 0.5, 0.5, 0.2338]], "relaxed_in": "r²SCAN", "starting_structure": "a calculated one from the Alexandria database"}, "ground_state": {"method": "r²SCAN", "program": "dft", "energy_above_hull_meV_per_atom": 55, "magnetic_order": "none"}, "notes_on_the_results": {"notes": ["The parameters are for atoms at rest. Velocities are for the γ ray of 73 keV. The splitting has the sign of eQVzz, for the ground level's tabulated quadrupole moment Q of +751 mb (Stone, IAEA, INDC(NDS)-0833, 2021).", "By Löwdin's projections in the DFT code, Ir's d orbitals hold 8.13 electrons, and dxy + dx²−y² − (dxz + dyz)/2 − dz² is −0.08, with z along the axis of Vzz. These counts move charge from anions to cations, so they compare only between sites with like neighbours, and to about 0.03 electron. A positive imbalance makes Vzz more positive, but uneven p orbitals, which aren't counted, often outweigh it.", "The isomer shift is against Ir metal, from the density at the nucleus by a straight line that is fitted to the measured shifts of 7 sites. So few sites make the known error itself unsure, and five of them are complex ions, which we calculated in salts of our own choice."]}, "run_times": {"this_property": ["r²SCAN single point with electric field gradients (4 atoms, 18,772 k-points): 84 s on 4 vCPUs (Intel Xeon).", "r²SCAN single point with electric field gradients on a coarser k-mesh as a check (4 atoms, 7,744 k-points): 34 s on 4 vCPUs (Intel Xeon).", "r²SCAN single point (4 atoms, 4,046 k-points): 30 s on 4 vCPUs (Intel Xeon).", "Together these used 9.9 vCPU-minutes."]}}